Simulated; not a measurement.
{"formula": "K2YPaS4", "space_group": "P2/m", "property": "Bader charges", "method": {"name": "r²SCAN+rVV10, with Bader's analysis of the density", "program": "our DFT code", "known_error": "In our tests on over 100 crystals, our DFT code's and VASP's mean charges of an element differed by 0.01 e in the median, and by about 0.3 e at most, in perchlorates, where our DFT code's match a calculation with all the electrons."}, "notes": ["A Bader charge is not an oxidation state: in a salt it's usually smaller, and in an alloy it also counts how the atoms share the space.", "Our own script averages the atoms' charges, and gives any maximum of the density on a bond between two like atoms of a non-metal or metalloid to those atoms.", "Electrons between the atoms, as in an electride, count as an atom's unless the density has a maximum there.", "The values leave out spin–orbit coupling.", "The remaining notes are on the crystal's structure and ground state.", "Few compounds of Pa have been made, so a missing competing phase is likelier than usual.", "A partly filled 5f shell has several states in r²SCAN, and a calculation can end in one that is up to 0.1 eV per atom above the lowest, with another gap and another ranking of the magnetic orders.", "r²SCAN puts the filled 5f levels of protactinium too high and the empty ones too low, which can close a gap.", "r²SCAN+rVV10 can give a metal moments that are too large, or that the real one lacks, and can choose the wrong order."], "caution": "The crystal's structure or ground state is in some doubt; see the notes after the results.", "values": {"mean_charges_e": {"K": 0.79, "Y": 1.98, "Pa": 2.03, "S": -1.4}, "mean_basin_volumes_Å3": {"K": 20.5, "Y": 14.8, "Pa": 21.6, "S": 32.1}}, "structure": {"cell": {"a": 7.025, "b": 4, "c": 7.68, "beta": 107.39}, "sites": [["K", "1a", 0, 0, 0], ["K", "1e", 0.5, 0.5, 0], ["Y", "1f", 0, 0.5, 0.5], ["Pa", "1g", 0.5, 0, 0.5], ["S", "2m", 0.2339, 0, 0.7069], ["S", "2n", 0.2597, 0.5, 0.2899]], "relaxed_in": "r²SCAN+rVV10", "starting_structure": "a calculated one from the Alexandria database"}, "ground_state": {"method": "r²SCAN+rVV10", "program": "our DFT code", "energy_above_hull_meV_per_atom": 51, "magnetic_order": "antiferromagnetic"}, "notes_on_the_results": {"notes": ["The remaining notes are on the crystal's structure and ground state.", "The ground state's moments on protactinium are the spins alone, without the orbital moments that spin–orbit coupling brings. The real moments on protactinium, and their order, may be quite different, or they may vanish."]}, "run_times": {"this_property": ["Our DFT code, r²SCAN+rVV10 single point with Bader charges (16 atoms, 240 k-points, spin-polarised): 3.3 min on 16 vCPUs (Intel Xeon)."]}}